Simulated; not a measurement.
{"formula": "BaSn(BO3)2", "space_group": "R-3", "property": "orbital make-up of the electronic states", "method": {"name": "r²SCAN, with Löwdin's projections of the states", "program": "our DFT code", "known_error": "In our tests on 61 crystals, our DFT code and VASP agreed within 0.05 eV on a centre and 1 point on a share nine times in ten, but another choice of orbitals often changes a share by 10 to 60% of itself, and typically moves a centre by 0.1 eV, or by 0.3 for an early metal's d and 0.7 for a metal's p."}, "notes": ["Our DFT code projects the states on free atoms' orbitals, made orthogonal by Löwdin's method, and our own script averages over energy, so counts and shares are approximate.", "A shell's centre is the mean energy of the middle 80% of its filled states, over all its element's atoms, and its marks are the means around their 10% and 90% points. Its count includes its share of the bonds, so a formally empty shell has one too.", "What a shell has below the lowest energy that is counted, as in the 2s bands of N, O and F, is left out, so its count can be short.", "Energies are from the valence-band top, and states are counted down to −12 eV, or −17 for Ba 5p and Sn 5s. A shell may have gaps between its marks, so its centre is a mean and needn't be a level. Weight in a distant band can pull a mark far out, and the centre too.", "The shares of the highest filled and the lowest empty state are means over any states that are degenerate with them. Those within 0.3 eV can differ, since a flatter band nearby can outweigh that state.", "The empty d shell of Ba is projected on for the shares, and not for the counts.", "The d shell of Ba is wide enough to take in part of the neighbours' states, so its weight in the filled states can be too high.", "These states are calculated without spin–orbit coupling, which would split Ba 5p and Sn 5p.", "The remaining notes are on the crystal's structure and ground state.", "The gap in r²SCAN is typically 20 to 30% too narrow, by our tests."], "caution": "Some of these results are doubtful; see the notes after them.", "structure": {"cell": {"a": 5.039, "c": 17.624}, "sites": [["Ba", "3a", 0, 0, 0], ["Sn", "3b", 0, 0, 0.5], ["B", "6c", 0, 0, 0.2315], ["O", "18f", 0.0335, 0.4337, 0.9021]], "relaxed_in": "r²SCAN", "starting_structure": "a calculated one, made by putting other elements into a structure from the Materials Project or the Crystallography Open Database and relaxing it with the learned potential PET-OMat"}, "values": {"filled_shells": {"Ba 5p": {"electrons_per_atom": 5.9, "centre_eV": -10.03, "lower_mark_eV": -10.1, "upper_mark_eV": -8.9}, "Sn 5s": {"electrons_per_atom": 0.6, "centre_eV": -7.27, "lower_mark_eV": -8.2, "upper_mark_eV": -3.4}, "Sn 5p": {"electrons_per_atom": 1.0, "centre_eV": -4.73, "lower_mark_eV": -6.4, "upper_mark_eV": -1.7}, "B 2p": {"electrons_per_atom": 1.0, "centre_eV": -4.07, "lower_mark_eV": -6.1, "upper_mark_eV": -2.4}, "O 2p": {"electrons_per_atom": 5.0, "centre_eV": -2.43, "lower_mark_eV": -6.0, "upper_mark_eV": -0.4}}, "shares_within_0.3_eV_of_the_valence_band_top_percent": {"O 2p": 95, "Ba 5d": 1, "B 2p": 1, "the rest": 3}, "shares_within_0.3_eV_of_the_conduction_band_bottom_percent": {"Sn 5s": 34, "O 2p": 15, "B 2p": 8, "Ba 5d": 1, "the rest": 41}, "shares_of_the_highest_filled_state_percent": {"O 2p": 97, "the rest": 3}, "shares_of_the_lowest_empty_state_percent": {"Sn 5s": 29, "O 2p": 13, "B 2p": 4, "Ba 5d": 1, "the rest": 53}}, "ground_state": {"method": "r²SCAN", "program": "our DFT code", "energy_above_hull_meV_per_atom": 0, "magnetic_order": "none"}, "notes_on_the_results": {"notes": ["The highest energy at which Ba 5p holds most of the states is −9.89 eV, and the next band begins 1.45 eV above that.", "The rest of the states lies in shells that aren't named, such as most elements' outer s, or in no orbital, as between the atoms. At the conduction-band bottom it is so large that the named shells are a poor description. Most metals' empty p shells aren't projected on, so their neighbours' counts and shares take in part of that weight."]}, "run_times": {"this_property": ["Our DFT code, r²SCAN single point with density of states, 2 runs (10 atoms, 6×6×6 k-mesh, 13×13×13 k-mesh for the density of states): 10 to 13 s each on 16 vCPUs (AMD EPYC).", "Of these, the runs added for the analysis of the shells (methods run: r²SCAN) used 3.5 vCPU-minutes.", "Of these, the runs added for the analysis of the band edges (methods run: r²SCAN) used 2.7 vCPU-minutes.", "A calculation may also rest on runs that weren't added for it."]}}